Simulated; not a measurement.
{"material": "amorphous SiO₂/largely crystalline HfO₂ with an oxide layer of 75% Mg and 25% Pr", "family": "dipole layers between amorphous silica and largely crystalline hafnia", "design": {"dopant": "Mg", "codopant": "Pr", "share": 25}, "added_cations_1e14_per_cm2": {"Mg": 5.44, "Pr": 1.81}, "method": "Learned potentials made this structure. NEP89 quenched the two films, and PET-MAD relaxed them, and then, with every mass set to 25 u, melted the middle of the stack at 5000 K, held it at 3200 K for 4.5 ps, cooled it to 1400 K in 9 ps and then to 100 K, and relaxed it. r²SCAN in our DFT code at 500 eV (PAW, Γ point, dipole correction) then relaxed it for up to 12 steps, towards 0.12 eV/Å. Atoms tagged 0 stayed where the potentials put them, and those tagged 2 moved as one body. The undoped stacks' and crystalline oxides' values were calculated beforehand in our DFT code, with the same PAW files. A threshold shift is the vacuum step of a blank, which is the same stack with a layer of HfO₂, less this stack's. The learned potential is poor for open 4f shells, so it melted La in place of Pr, and only the DFT relaxation tells the two apart. There Pr is trivalent, with its 4f electrons held in the core, so their levels are left out of the gap.", "check_against_measurements": "This method missed its check: for six elements, differences between mean shifts were 0.32 V off, where 0.25 was allowed and predicting no change gives 0.44. That supports a large change's direction, and not its size. The other quantities are unchecked. No measured shift was compared for Pr.", "limits": "There is no silicon channel, gate metal or fixed charge, and the layer was put at the interface by hand. The potentials have no explicit long-range electrostatics. PET-MAD's energies favour large dipoles more than r²SCAN's do, so it probably exaggerates differences between layers. The slab's free faces can set its gap. The melt's height is fixed by an assumed volume for each oxide, which the added thickness mostly repeats.", "note": "This is one small glass. Its step scatters from glass to glass by 0.6 to 1.2 V, depending on the layer, so only the mean of many is a prediction. A state's shares are as our DFT code divides it among the atoms, and another division would give other shares.", "caution": "Some of these results are doubtful; see the notes after them.", "zero_of_the_shifts": "The blank only adds HfO₂ to HfO₂, which should shift nothing, yet its vacuum step lies 0.26 ± 0.05 V from that of the stack with no layer, for an unknown cause. So the zero of these shifts is unsure by about that much, and those from the blank were mostly more negative than the measured ones.", "threshold_shift_of_all_cells_V": {"mean": -0.412, "standard_error": 0.072, "cells": 128, "mean_from_the_stack_with_no_layer": -0.147}, "r2SCAN": {"vacuum_step_hafnia_less_silica_eV": -1.274, "slab_gap_eV": 4.264, "highest_filled_state_shares": {"O": 0.94, "Si": 0.03, "Hf": 0.0, "Pr": 0.0, "Mg": 0.02}, "lowest_empty_state_shares": {"O": 0.4, "Si": 0.0, "Hf": 0.6, "Pr": 0.0, "Mg": 0.0}, "threshold_shift_V": -0.251, "largest_force_left_eV_per_angstrom": 0.098, "dopants": {"Mg": {"effective_coordination_number": 4.3, "oxygen_bond_angstrom": 2.038, "share_of_its_oxygens_on_Si": 0.45, "share_of_its_oxygens_on_Hf": 0.6}, "Pr": {"effective_coordination_number": 5.16, "oxygen_bond_angstrom": 2.383, "share_of_its_oxygens_on_Si": 0.5, "share_of_its_oxygens_on_Hf": 0.5}}, "Si_O_Si_bridges": 42, "oxygens_on_one_Si": 13, "O_O_bonds": 0}, "structure_from_the_learned_potentials": {"cell_angstrom": [10.5, 10.5, 28.0], "elements": "O Si Si O O O Si O O O O Si O Si Si O Si Si O O O Si Si O O O O O O O O O Si O O O Si Si O O O Si O O O O Si O Si O Si O O O O Si O O Si Si O O Si Si O O Si O Si O O O Hf O O Hf O O Hf O O O Hf Hf Hf O O Hf O O Hf O O Hf O O O Hf O O O O O O Hf Hf O O O O O O O O O O O Hf Hf O O O O O O Hf Hf O O Hf O O Hf Hf Hf O O O O Hf O Hf Hf Hf Pr Mg O Pr O Mg O Mg O O O Mg Mg O Mg O O", "tags": "11011110011110101111101110110111100101000000001100000110011111001001000012212211222112212211122211111112211121121222122111212212221122222111122111111111111111111", "positions_angstrom": [[1.193, 2.535, 9.703], [1.663, 7.946, 9.19], [0.545, 3.571, 8.651], [1.449, 3.88, 12.242], [0.077, 4.824, 9.651], [7.298, 3.125, 12.324], [4.378, 2.299, 11.298], [4.433, 6.752, 5.064], [5.133, 9.379, 5.56], [7.708, 9.056, 9.482], [4.857, 5.495, 9.326], [9.895, 6.118, 10.516], [8.093, 0.646, 12.506], [8.955, 9.348, 6.701], [6.01, 0.341, 15.341], [5.259, 4.156, 5.12], [9.703, 0.428, 12.07], [7.843, 8.444, 15.166], [2.611, 8.967, 10.017], [4.841, 2.002, 9.755], [6.744, 5.698, 11.946], [8.358, 6.497, 7.954], [3.94, 9.049, 10.944], [4.407, 3.791, 11.968], [2.828, 1.8, 11.523], [4.256, 7.725, 7.501], [8.562, 6.464, 9.565], [9.082, 4.762, 11.583], [6.817, 6.023, 7.878], [5.422, 1.352, 12.153], [10.41, 9.875, 13.003], [7.344, 9.948, 15.5], [5.69, 0.669, 9.261], [9.848, 2.943, 7.677], [9.446, 10.3, 7.915], [9.304, 1.308, 17.22], [4.066, 5.213, 5.498], [1.366, 2.535, 11.345], [5.896, 3.523, 7.53], [5.955, 1.586, 5.605], [10.474, 4.151, 5.387], [6.244, 3.152, 5.984], [1.408, 8.662, 7.738], [2.59, 8.597, 5.497], [10.284, 9.016, 5.775], [8.441, 7.936, 7.274], [7.525, 4.39, 11.337], [9.598, 0.11, 10.481], [6.064, 0.06, 6.218], [7.864, 3.404, 5.798], [1.165, 8.214, 6.204], [2.559, 4.74, 5.05], [1.379, 4.453, 7.554], [7.296, 1.015, 9.378], [4.705, 7.654, 11.257], [1.242, 4.994, 6.002], [0.971, 6.608, 6.033], [2.534, 6.568, 9.085], [6.867, 1.671, 12.829], [8.534, 10.402, 9.284], [5.126, 9.946, 10.215], [7.01, 4.109, 9.821], [9.262, 3.897, 6.462], [3.867, 6.323, 8.291], [0.12, 1.792, 12.103], [5.434, 0.229, 7.718], [4.122, 8.143, 5.903], [0.366, 7.396, 9.912], [6.134, 4.733, 8.592], [9.126, 5.378, 7.104], [7.634, 10.082, 6.061], [3.843, 5.244, 7.097], [5.661, 4.662, 18.84], [5.569, 7.654, 21.133], [5.568, 10.377, 20.939], [3.74, 2.447, 16.649], [9.068, 7.654, 21.131], [7.32, 5.168, 22.894], [10.475, 7.426, 17.042], [0.126, 3.876, 18.704], [9.071, 10.377, 20.94], [0.318, 2.727, 22.944], [9.069, 3.875, 22.521], [0.507, 2.321, 17.442], [9.054, 0.076, 18.704], [3.818, 5.168, 22.894], [9.067, 2.403, 21.131], [5.765, 5.506, 15.3], [3.818, 7.976, 22.946], [7.318, 2.726, 22.95], [9.051, 5.081, 18.889], [6.825, 7.503, 16.068], [10.357, 6.076, 14.193], [9.07, 9.124, 22.523], [0.319, 7.976, 22.946], [0.32, 10.419, 22.897], [2.293, 4.771, 14.664], [1.993, 5.279, 18.631], [5.404, 5.879, 17.269], [1.972, 8.509, 14.669], [7.224, 6.403, 19.29], [7.375, 9.303, 18.367], [9.206, 5.926, 17.091], [0.318, 5.169, 22.894], [2.069, 3.874, 22.521], [0.573, 4.298, 14.053], [1.827, 6.625, 17.014], [4.805, 3.088, 18.251], [7.318, 10.417, 22.896], [3.863, 0.885, 19.313], [4.761, 3.763, 15.446], [9.07, 5.128, 20.937], [3.804, 5.894, 19.282], [2.07, 10.377, 20.939], [5.569, 5.128, 20.938], [5.569, 2.403, 21.134], [7.351, 1.175, 19.341], [5.569, 3.875, 22.521], [7.318, 6.539, 21.421], [9.43, 8.32, 15.549], [7.559, 4.946, 14.749], [0.293, 6.43, 19.199], [2.069, 2.402, 21.132], [3.115, 1.701, 14.657], [3.819, 2.727, 22.947], [3.818, 1.288, 21.422], [6.255, 7.707, 18.001], [7.319, 7.976, 22.948], [2.068, 5.128, 20.938], [2.069, 9.124, 22.522], [2.109, 1.101, 17.071], [5.435, 0.948, 16.768], [0.318, 6.538, 21.42], [5.57, 9.124, 22.523], [0.317, 1.288, 21.421], [2.068, 7.654, 21.13], [3.819, 10.418, 22.898], [4.739, 8.937, 18.314], [0.353, 1.058, 19.259], [2.977, 10.18, 14.116], [10.307, 3.357, 15.704], [7.318, 1.288, 21.423], [3.818, 6.539, 21.42], [5.66, 0.245, 18.75], [2.215, 9.897, 18.665], [10.493, 8.063, 13.586], [9.522, 7.088, 11.877], [7.194, 8.059, 11.299], [3.428, 9.727, 12.32], [3.572, 3.513, 13.805], [4.8, 9.912, 14.796], [2.687, 6.67, 15.023], [10.392, 9.042, 18.174], [7.546, 4.046, 18.077], [4.487, 6.248, 14.02], [8.538, 4.14, 16.195], [4.754, 5.81, 11.974], [6.507, 1.59, 14.418], [8.498, 6.028, 13.301], [7.714, 7.91, 13.665], [2.315, 3.698, 17.422]]}, "structure_after_r2SCAN": {"cell_angstrom": [10.5, 10.5, 28.0], "elements": "O Si Si O O O Si O O O O Si O Si Si O Si Si O O O Si Si O O O O O O O O O Si O O O Si Si O O O Si O O O O Si O Si O Si O O O O Si O O Si Si O O Si Si O O Si O Si O O O Hf O O Hf O O Hf O O O Hf Hf Hf O O Hf O O Hf O O Hf O O O Hf O O O O O O Hf Hf O O O O O O O O O O O Hf Hf O O O O O O Hf Hf O O Hf O O Hf Hf Hf O O O O Hf O Hf Hf Hf Pr Mg O Pr O Mg O Mg O O O Mg Mg O Mg O O", "tags": "11011110011110101111101110110111100101000000001100000110011111001001000012212211222112212211122211111112211121121222122111212212221122222111122111111111111111111", "positions_angstrom": [[1.289, 2.531, 9.628], [1.634, 7.921, 9.153], [0.545, 3.571, 8.651], [1.742, 3.949, 12.047], [0.079, 4.775, 9.681], [7.361, 2.999, 12.205], [4.473, 2.128, 11.213], [4.433, 6.752, 5.064], [5.133, 9.379, 5.56], [8.085, 9.012, 9.738], [4.863, 5.491, 9.336], [9.907, 6.1, 10.474], [8.334, 0.631, 12.535], [8.955, 9.348, 6.701], [5.908, 0.139, 15.069], [5.259, 4.156, 5.12], [9.923, 0.564, 12.037], [7.73, 8.265, 14.794], [2.516, 8.976, 10.0], [4.856, 1.874, 9.659], [6.633, 5.559, 11.835], [8.358, 6.497, 7.954], [3.852, 8.983, 10.903], [4.544, 3.611, 11.836], [2.904, 1.681, 11.422], [4.256, 7.725, 7.501], [8.526, 6.4, 9.573], [9.056, 4.762, 11.573], [6.817, 6.023, 7.878], [5.583, 1.147, 11.951], [10.814, 10.03, 12.878], [7.218, 9.725, 15.194], [5.732, 0.555, 9.261], [9.848, 2.943, 7.677], [9.446, 10.3, 7.915], [9.399, 0.871, 16.787], [4.066, 5.213, 5.498], [1.536, 2.564, 11.245], [5.896, 3.523, 7.53], [5.955, 1.586, 5.605], [10.474, 4.151, 5.387], [6.244, 3.152, 5.984], [1.408, 8.662, 7.738], [2.59, 8.597, 5.497], [10.284, 9.016, 5.775], [8.441, 7.936, 7.274], [7.518, 4.312, 11.288], [9.808, 0.389, 10.428], [6.064, 0.06, 6.218], [7.864, 3.404, 5.798], [1.165, 8.214, 6.204], [2.559, 4.74, 5.05], [1.379, 4.453, 7.554], [7.327, 0.887, 9.408], [4.512, 7.528, 11.152], [1.242, 4.994, 6.002], [0.971, 6.608, 6.033], [2.538, 6.559, 9.093], [6.981, 1.538, 12.704], [8.682, 10.415, 9.36], [5.146, 9.762, 10.153], [7.048, 4.05, 9.751], [9.262, 3.897, 6.462], [3.867, 6.323, 8.291], [0.252, 2.005, 12.145], [5.434, 0.229, 7.718], [4.122, 8.143, 5.903], [0.294, 7.349, 9.743], [6.134, 4.733, 8.592], [9.126, 5.378, 7.104], [7.634, 10.082, 6.061], [3.843, 5.244, 7.097], [5.829, 4.334, 18.451], [5.71, 7.245, 20.734], [5.709, 9.968, 20.54], [3.802, 2.181, 16.336], [9.21, 7.245, 20.732], [7.462, 4.759, 22.495], [10.654, 7.178, 16.219], [0.075, 3.48, 18.215], [9.212, 9.968, 20.541], [0.459, 2.318, 22.545], [9.21, 3.466, 22.122], [0.564, 1.927, 17.033], [9.181, -0.354, 18.268], [3.959, 4.759, 22.495], [9.208, 1.994, 20.732], [5.83, 5.253, 14.934], [3.959, 7.567, 22.547], [7.459, 2.317, 22.55], [9.216, 4.875, 18.468], [6.836, 7.241, 15.715], [10.546, 5.976, 14.186], [9.211, 8.715, 22.124], [0.46, 7.567, 22.546], [0.461, 10.01, 22.497], [2.268, 4.488, 14.57], [2.13, 4.975, 18.266], [5.501, 5.562, 16.893], [1.771, 8.266, 14.632], [7.341, 6.076, 18.903], [7.461, 8.921, 17.978], [9.39, 5.752, 16.687], [0.459, 4.76, 22.495], [2.21, 3.465, 22.122], [0.605, 4.127, 13.809], [1.981, 6.342, 16.713], [4.848, 2.834, 17.932], [7.46, 10.008, 22.497], [3.963, 0.554, 18.921], [4.834, 3.527, 15.156], [9.212, 4.719, 20.538], [3.94, 5.615, 18.904], [2.211, 9.968, 20.54], [5.71, 4.719, 20.539], [5.71, 1.994, 20.734], [7.492, 0.775, 18.94], [5.71, 3.466, 22.122], [7.459, 6.13, 21.021], [9.337, 8.188, 14.976], [7.671, 4.763, 14.457], [0.475, 5.993, 18.93], [2.21, 1.993, 20.732], [3.094, 1.606, 14.315], [3.96, 2.318, 22.548], [3.96, 0.879, 21.023], [6.288, 7.369, 17.664], [7.46, 7.567, 22.549], [2.209, 4.719, 20.539], [2.21, 8.715, 22.123], [2.2, 0.647, 16.531], [5.448, 0.729, 16.518], [0.459, 6.129, 21.021], [5.711, 8.715, 22.124], [0.458, 0.879, 21.022], [2.21, 7.245, 20.73], [3.96, 10.009, 22.498], [4.769, 8.613, 17.919], [0.487, 0.648, 18.822], [2.735, 10.129, 14.038], [10.342, 3.036, 15.326], [7.459, 0.879, 21.023], [3.959, 6.13, 21.021], [5.755, -0.116, 18.403], [2.316, 9.498, 18.231], [10.634, 8.114, 13.293], [9.74, 7.027, 11.866], [6.904, 7.832, 11.093], [3.356, 9.638, 12.282], [3.571, 3.43, 13.584], [4.615, 9.787, 14.608], [2.728, 6.409, 14.791], [10.526, 8.656, 17.575], [7.673, 3.778, 17.661], [4.411, 5.968, 13.758], [8.588, 3.805, 15.855], [4.633, 5.623, 11.739], [6.487, 1.42, 14.244], [8.636, 6.005, 13.207], [7.471, 7.758, 13.303], [2.345, 3.289, 17.148]]}, "notes_on_the_results": {"known_limit": "Where our DFT code holds a lanthanide's 4f shell in the core, it uses pslibrary's PAW files with an added f projector. That projector was set by agreement with VASP, so a repeat in VASP isn't wholly independent. "}, "run_times": ["melt and quench of 2 cells with the learned potential PET-MAD, 64 runs (161 atoms): 2,188 to 4,863 s each on 4 vCPUs (AMD EPYC, Intel Xeon).", "r²SCAN relaxation in our DFT code, 128 runs (161 atoms): 121 to 919 s each on 16 vCPUs (AMD EPYC, Intel Xeon).", "HSE06 single point in our DFT code, 4 runs (161 atoms): 596 to 662 s each on 16 vCPUs (AMD EPYC)."]}